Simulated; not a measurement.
{"formula": "CuPt2S4", "space_group": "P2/m", "property": "point defect", "of": {"defect": "S vacancy", "site": ["S", "2n", 0.2366, 0.5, 0.783]}, "method": {"name": "HSE06 supercell at one k-point, with the atoms held where r²SCAN left them after a search in PBEsol, and corrected for its size", "program": "VASP 6.6.1, with our DFT code for the band gap and the permittivities, and pydefect 0.10.1 for the correction", "known_error": "Seven anion vacancies' levels were 0.5 eV from measured ones on average."}, "notes": ["Each charge's spin was chosen at a k-point that splits degenerate levels, and in PBEsol unless another came close there, so a higher one may be the true one.", "The remaining notes are on the crystal's structure and ground state.", "r²SCAN puts Cu's and Ag's filled d levels too high, so such a compound's gap is typically 0.6 to 1.1 eV too narrow, and can close."], "caution": "Some of these results are doubtful; see the notes after them.", "structure": {"cell": {"a": 6.23, "b": 6.931, "c": 6.417, "beta": 115.22}, "sites": [["Cu", "2m", 0.1612, 0, 0.3577], ["Pt", "1b", 0, 0.5, 0], ["Pt", "1h", 0.5, 0.5, 0.5], ["Pt", "2j", 0.5, 0.2484, 0], ["S", "2m", 0.2468, 0, 0.755], ["S", "2n", 0.2366, 0.5, 0.783], ["S", "4o", 0.2834, 0.2676, 0.2308]], "relaxed_in": "r²SCAN", "starting_structure": "a calculated one from the Materials Project"}, "values": {"host_band_gap_eV": 0.9, "stable_charges": [0, -1], "transition_levels": [{"charges": "0/-1", "above_valence_band_eV": 0.81, "below_conduction_band_eV": 0.1}]}, "ground_state": {"method": "r²SCAN", "program": "our DFT code", "energy_above_hull_meV_per_atom": 0, "magnetic_order": "none"}, "notes_on_the_results": {"notes": ["Charges from +2 to −4 were calculated, in a supercell of 56 atoms whose images lie 9.7 Å apart. There, at one mean-value k-point, away from Γ, VASP relaxed 23 defect structures with PBEsol, and then, with r²SCAN, the best at each charge that the defect held. A relaxation stops, often at its first step in the second functional, once it is predicted to gain under 4 meV more in the first or 8 meV in the second, and that gain is counted. One that runs out of steps may have up to 50 meV left. The size correction (after Kumagai and Oba) uses a static permittivity of 14 to 25 by axis. Of three sites it is on the one that is lowest at a charge of 0, by 0.26 and 0.87 eV in PBEsol. Its other charges were started only there, and on another site its levels may differ.", "VASP then ran HSE06 on three of the defect's structures and on the perfect cell, with the atoms held. Those are the states that were stable in r²SCAN or might become so, and the hybrid hasn't tested any other charge. The valence-band top is the perfect cell's highest level, moved by r²SCAN's step from its k-point to the true top, and the gap of 0.9 eV is HSE06's by our DFT code. These values leave out spin–orbit coupling, which widens the ground state's gap by 0.07 eV.", "A carrier is widely spread in the hybrid. In so small a cell its exchange with itself and the size correction then make its level too deep, so that isn't settled.", "A charge of +1 isn't counted, since its last carriers are probably the band's own, which only so small a cell holds near the defect.", "As the Fermi level rises through the gap, the defect's charge seems to go from +1 to 0, then −1. (+1/0) isn't settled, and came out 0.22 eV above the valence-band top and 0.68 eV below the conduction-band bottom. (0/−1) lies 0.81 eV above the valence-band top and 0.10 eV below the conduction-band bottom.", "Counting from the valence-band top, the study from r²SCAN's energies, in the same gap, has no level in the gap.", "At a charge of 0, its 3 nearest Pt (at first 2.39 to 2.42 Å away) move about 0.05 Å inwards. At a charge of −1, with three unpaired electrons and 70% of the atoms' spin on four Pt and three S, its 3 nearest Pt (at first 2.39 to 2.42 Å away) move about 0.05 Å inwards. At a charge of +1, with one unpaired electron and 61% of the atoms' spin on four Pt and two S, its 3 nearest Pt (at first 2.39 to 2.42 Å away) move by under 0.05 Å on average.", "At a charge of +1 a carrier has a wide orbital, which in so small a cell gains up to 0.13 eV too much by exchange with itself, so it may be bound that much less.", "The level (0/−1) lies so near the conduction-band bottom that the charge −1 may not be stable."]}, "run_times": {"this_property": ["Our DFT code, r²SCAN single point (14 atoms, 40 k-points): 9 s on 4 vCPUs (AMD EPYC).", "Our DFT code, HSE06 single point with band energies (14 atoms, 72 k-points, bands at 6 k-points): 4.0 min on 16 vCPUs (AMD EPYC).", "Our DFT code, HSE06 single point (14 atoms, 72 k-points): 3.0 min on 16 vCPUs (AMD EPYC).", "Our DFT code, r²SCAN single point with band energies (14 atoms, 90 k-points, bands at 4 k-points): 18 s on 4 vCPUs (AMD EPYC).", "Our DFT code, r²SCAN DFPT Γ-point phonons, permittivity and Born charges with their ground state (14 atoms, 168 k-points, further k-points of its own for the field's response): 4.8 min on 16 vCPUs (AMD EPYC).", "pydefect, finite-size charge corrections, 23 runs: 2 to 3 s each on 4 vCPUs, summing to 55 s.", "Its runs, timed or not, include those on the perfect crystal, and the semilocal search for the defect's structures."]}}